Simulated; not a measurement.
{"formula": "K3NaAm2O6", "space_group": "C2/c", "property": "relaxed structure and formation energy", "method": {"name": "r²SCAN", "program": "dft", "known_error": "On compounds of Pa to Cm in our tests, with or without rVV10, it missed over 50 measured formation enthalpies by 0.07 to 0.08 eV per atom and 147 volumes by 2.2% on average."}, "notes": ["DFT took every step of the relaxation. No distortion of lower symmetry was looked for, except any that an order of spins or orbitals brings, so the crystal may be unstable against one.", "The values with spin–orbit coupling rest on a further run, with no atom moved and the spins started along c. All the others leave it out. With Pa to Cm we haven't tested the coupling's effect on the formation energy against measurement, and it can differ much between functionals and between programs.", "The hull is built from a list of measured and predicted phases of these elements, in the same method. Most of those were relaxed by a learned potential and then loosely by DFT, which in a few left the potential's cell as it was.", "In our tests the cohesive energies of Th to Cm missed by up to 1 eV per atom.", "The density takes Am's mass number as 243.", "A label such as K1 counts that element's sites, in the structure's order.", "Our list of phases has no other structure of this formula, so none was compared.", "Nearly all the compounds of Am from which the hull is built are copies of like elements' compounds, so a missing competing phase is likelier than usual.", "A partly filled 5f shell has several states in r²SCAN, and a calculation can end in one that is up to 0.1 eV per atom above the lowest, with another gap and another ranking of the magnetic orders. In our tests against measurement, r²SCAN bound trivalent americium too weakly, by about 0.8 eV for each Am atom, and tetravalent by 0.4. So it can make americium divalent where it really isn't.", "The moments on americium are the spins alone, without the orbital moment, which opposes the spin and is usually as large or larger. The real moments on americium, and their order, may be quite different, or they may vanish.", "Americium has no stable isotope, so this crystal is radioactive.", "r²SCAN can choose the wrong magnetic order, or give one to a crystal that really has none."], "caution": "Some of these results are doubtful; see the notes after them.", "structure": {"cell": {"a": 6.061, "b": 10.483, "c": 12.408, "beta": 99.22}, "sites": [["K", "4c", 0.25, 0.25, 0], ["K", "8f", 0.2328, 0.078, 0.5001], ["Na", "4e", 0, 0.9148, 0.25], ["Am", "4e", 0, 0.2514, 0.25], ["Am", "4e", 0, 0.5855, 0.25], ["O", "8f", 0.101, 0.4117, 0.1551], ["O", "8f", 0.1538, 0.0993, 0.157], ["O", "8f", 0.1429, 0.267, 0.6525]], "relaxed_in": "r²SCAN", "before_relaxation": {"source": "a guess, made by putting other elements into another crystal's structure, with its cell estimated from like compounds, by learned potentials and a fit to DFT's volumes", "left_out_as_compressed": true, "compared_with": "the relaxed cell, which is over 3% larger"}}, "values": {"formation_energy_eV_per_atom": -2.363, "energy_above_hull_meV_per_atom": 0, "cohesive_energy_eV_per_atom": 4.47, "band_gap_eV": 0.44, "gap_is_direct": false, "least_direct_gap_eV": 0.45, "density_g_per_cm3": 6.17, "volume_Å3_per_atom": 16.21, "magnetic_order": "ferromagnetic", "kind_of_order_is_decided_in_this_method": false, "net_moment_μB_per_formula_unit": 10.0, "formation_energy_with_spin_orbit_eV_per_atom": -2.43, "band_gap_with_spin_orbit_eV": 0.38, "dimensions_of_bonding": 3, "is_polar": false, "nearest_neighbours_Å": {"Am–O": 2.19, "Na–O": 2.49, "K–O": 2.64}, "neighbours": {"K1": "6 O (2 at 2.64, 2 at 2.80 and 2 at 2.82 Å) [KO₆ octahedron, angles 74 to 106°]", "K2": "6 O at 2.69 to 2.90 Å [KO₆ octahedron, angles 74 to 109°]", "Na": "6 O (2 at 2.49 and 4 at 2.51 Å) [NaO₆ octahedron, angles 79 to 101°]", "Am1 and Am2": "6 O at 2.19 to 2.31 Å [AmO₆ octahedron, angles 76 to 97°]", "O1, O2 and O3": "2 Am at 2.19 to 2.31 Å, 1 Na at 2.49 to 2.51 Å and 3 K at 2.64 to 2.90 Å"}, "shortest_distances_of_other_pairs_Å": {"K–K": 3.26, "Na–Am": 3.45, "Am–Am": 3.49, "K–Na": 3.61, "K–Am": 3.66}, "lowest_mixture_of_other_formulas": [{"formula": "K2AmO3", "space_group": "C2/c", "share_of_atoms": 0.75, "formation_energy_eV_per_atom": -2.334, "structure_is_by_analogy": true}, {"formula": "Na2AmO3", "space_group": "C2/c", "share_of_atoms": 0.25, "formation_energy_eV_per_atom": -2.386, "structure_is_by_analogy": true}], "energy_above_that_mixture_meV_per_atom": -16}, "notes_on_the_results": {"notes": ["Through its 6 O, Na shares edges with 6 Am. Through its 6 O, each Am shares edges with 3 Na and 3 Am. That count leaves out K.", "The formation energy is relative to bcc K, bcc Na, distorted double hcp Am (antiferromagnetic in r²SCAN, unlike the real metal) and O₂ molecules.", "The relaxed crystal is itself among the listed phases, one built by analogy with a form of K₃NaTh₂O₆.", "The magnetic order is undecided, since the lowest states are too close to rank with confidence.", "The band gap is indirect, from the zone-boundary point k = (0.5, 0.5, −0.5) to a point near k = (0.58, 0, −0.01). Both edges of the gap belong to the majority spin. The least direct gap within one spin lies at the zone-boundary point k = (0.5, 0.5, −0.5). r²SCAN puts the filled 5f levels of americium too high and the empty ones too low, so the real gap may be much wider than r²SCAN's, as it was by 1.5 to 2 eV in our tests of three dioxides. Here k is in the reciprocal axes of the conventional cell.", "Spin–orbit coupling changes the gap by at most a third, and on average narrows the direct gaps by under a third of the least one, so the bands are taken not to be inverted by it."]}, "run_times": {"relaxation_and_ground_state": ["r²SCAN single point, 30 runs (spin-polarised): from 13 s (24 atoms, 32 k-points, light settings) to 2.4 min (24 atoms, 108 k-points) on 16 vCPUs, summing to 31 min.", "r²SCAN relaxation (24 atoms, 54 k-points, spin-polarised, 8 steps): 3.3 min on 16 vCPUs (Intel Xeon).", "r²SCAN single point with band energies, 4 runs (24 atoms, spin-polarised): from 43 s (32 k-points, bands at 17 k-points) to 3.2 min (108 k-points, bands at 120 k-points) on 16 vCPUs, summing to 6.0 min.", "r²SCAN+SOC single point with band energies, 2 runs (24 atoms, 32 k-points): 6.1 min (bands at 17 k-points) and 35 min (with a search for the band edges over many further k-points) on 16 vCPUs (Intel Xeon).", "Together these used 22 vCPU-hours."]}}